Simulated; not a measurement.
{"formula": "Sr2AlSbO6", "space_group": "Fm-3m", "property": "surface energy and band edges", "of": {"face": "(3 1 1)", "terminations": ["Sb, with SrO3 at 0.58 Å beneath it as cut", "SrO3, with Al at 0.59 Å beneath it as cut"]}, "method": {"name": "r²SCAN on a slab", "program": "dft"}, "notes": ["The cut breaks 28.0 Sr–O (2.75 Å), 6.0 Sb–O (1.97 Å) and 4.0 Al–O (1.91 Å) bonds per nm², for the two new faces together.", "The slab's two sides differ, so its energy and stress are their means, and any pair of numbers is in the order of the terminations.", "The slab is bare and stoichiometric. A learned potential (PET-OMat) chose its cut.", "The values leave out spin–orbit coupling.", "The remaining notes are on the crystal's structure and ground state.", "The gap in r²SCAN is typically 20 to 30% too narrow, by our tests."], "caution": "Some of these results are doubtful; see the notes after them.", "structure": {"cell": {"a": 7.771}, "sites": [["Sr", "8c", 0.25, 0.25, 0.25], ["Al", "4a", 0, 0, 0], ["Sb", "4b", 0.5, 0.5, 0.5], ["O", "24e", 0.2464, 0, 0]], "relaxed_in": "r²SCAN", "starting_structure": "a calculated one from the Open Quantum Materials Database", "slab": {"atoms": 80, "thickness_A": 18.7, "surface_cell": {"a": 5.5, "b": 9.52, "gamma": 106.8}}}, "values": {"mean_surface_energy_J_per_m2": null, "ionisation_energy_eV": null, "electron_affinity_eV": null}, "ground_state": {"method": "r²SCAN", "program": "dft", "energy_above_hull_meV_per_atom": 0, "magnetic_order": "none"}, "notes_on_the_results": {"notes": ["As cut, the slab has an electric field inside, from a polar cut or from charge that passes between its sides, and it wasn't relaxed. Another termination of this face needn't have one. Such a field tilts a slab's levels, and makes its energy depend on its thickness. So its figures are unreliable, and none is given as a value."], "on_the_method": {"known_error": "None applies, since it gives no value."}}, "run_times": {"this_property": ["The learned potential PET-OMat, first guess at the structure, which DFT may not use (10 atoms): 8 s on 4 vCPUs (Intel Xeon).", "The learned potential PET-OMat, screening and relaxations of candidate slabs, 3 runs (at most 128 atoms): from 2.1 min (1 face) to 4.9 min (8 faces) on 16 vCPUs, summing to 9.5 min.", "r²SCAN single point, 8 runs: from 9 s (10 atoms, 112 k-points) to 76 s (10 atoms, 1,680 k-points) on 4 vCPUs (AMD EPYC), summing to 4.5 min.", "r²SCAN single point, 9 runs: from 12 s (20 atoms, 88 k-points) to 3.0 min (80 atoms, 60 k-points, cell with vacuum) on 16 vCPUs (AMD EPYC), summing to 8.7 min.", "r²SCAN relaxation in a fixed cell (30 atoms, 9 k-points, cell with vacuum, 5 steps): 31 s on 4 vCPUs (AMD EPYC).", "r²SCAN relaxation in a fixed cell, 5 runs (cell with vacuum): from 17 s (50 atoms, 9 k-points, 6 steps) to 81 s (160 atoms, 3 k-points, 9 steps) on 16 vCPUs (AMD EPYC), summing to 4.0 min.", "r²SCAN single point with band energies, 3 runs (cell with vacuum): from 30 s (50 atoms, 16 k-points, bands at 17 k-points) to 4.1 min (160 atoms, 8 k-points, bands at 13 k-points) on 16 vCPUs (AMD EPYC), summing to 7.0 min.", "r²SCAN single point with band energies (10 atoms, 4×4×4 k-mesh, bands at 1 k-point): 6 s on 4 vCPUs (AMD EPYC).", "HSE06 single point (10 atoms, 4×4×4 k-mesh): 8 s on 16 vCPUs (Intel Xeon).", "HSE06 single point, 3 runs (cell with vacuum): from 25 s (30 atoms, 9 k-points) to 2.4 min (100 atoms, 3 k-points) on 16 vCPUs (AMD EPYC), summing to 4.3 min.", "Together these used 9.3 vCPU-hours.", "These runs were for 4 cuts of its faces together."]}}